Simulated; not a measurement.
{"formula": "Y2RhPd", "space_group": "P4/mmm", "property": "orbital make-up of the electronic states", "method": {"name": "r²SCAN, with Löwdin's projections of the states", "program": "our DFT code", "known_error": "In our tests on 61 crystals, our DFT code and VASP agreed within 0.05 eV on a centre and 1 point on a share nine times in ten, but another choice of orbitals often changes a share by 10 to 60% of itself, and typically moves a centre by 0.1 eV, or by 0.3 for an early metal's d and 0.7 for a metal's p."}, "notes": ["Our DFT code projects the states on free atoms' orbitals, made orthogonal by Löwdin's method, and our own script averages over energy, so counts and shares are approximate.", "A shell's centre is the mean energy of the middle 80% of its filled states, over all its element's atoms, and its marks are the means around their 10% and 90% points. Its count includes its share of the bonds, so a formally empty shell has one too.", "Energies are from the Fermi level, and states are counted down to −12 eV, or −17 for Y 4d. A shell may have gaps between its marks, so its centre is a mean and needn't be a level. Weight in a distant band can pull a mark far out, and the centre too.", "Densities of states are of both spins, and are converged to about 5%, except beside narrow peaks and in dips. Those at the Fermi level are averaged over about 0.1 eV, so beside a steep edge they take in its tail.", "The rest of the states lies in shells that aren't named, such as most elements' outer s, or in no orbital, as between the atoms. Most metals' empty p shells aren't projected on, so their neighbours' counts and shares take in part of that weight.", "The d shell of Y is wide enough to take in part of the neighbours' states, so its weight in the filled states and at the Fermi level can be too high."], "caution": "The crystal's structure or ground state is in some doubt; see the notes after the results.", "structure": {"cell": {"a": 3.441, "c": 6.981}, "sites": [["Y", "2g", 0, 0, 0.2429], ["Rh", "1c", 0.5, 0.5, 0], ["Pd", "1d", 0.5, 0.5, 0.5]], "relaxed_in": "r²SCAN", "starting_structure": "a calculated one from the Alexandria database"}, "values": {"filled_shells": {"Y 4d": {"electrons_per_atom": 2.0, "centre_eV": -2.56, "lower_mark_eV": -4.1, "upper_mark_eV": -0.5}, "Rh 4d": {"electrons_per_atom": 8.4, "centre_eV": -2.48, "lower_mark_eV": -3.5, "upper_mark_eV": -1.5}, "Pd 4d": {"electrons_per_atom": 9.3, "centre_eV": -3.55, "lower_mark_eV": -4.2, "upper_mark_eV": -2.4}}, "states_at_the_fermi_level_per_eV_per_atom": 0.59, "mean_states_per_eV_per_atom_in_ranges_from_the_fermi_level": {"−1.5 to 0 eV": 0.43, "−0.3 to 0 eV": 0.48, "0 to 0.3 eV": 0.62, "0 to 1.5 eV": 0.77}, "shares_at_the_fermi_level_percent": {"Y 4d": 44, "Rh 4d": 26, "Pd 4d": 6, "the rest": 23}, "states_at_the_fermi_level_per_eV_per_atom_of_its_element": {"Y 4d": 0.53, "Rh 4d": 0.61, "Pd 4d": 0.15}}, "ground_state": {"method": "r²SCAN", "program": "our DFT code", "energy_above_hull_meV_per_atom": 14, "magnetic_order": "none"}, "notes_on_the_results": {"notes": ["Within 1.5 eV of the Fermi level the density of states, per eV and atom and averaged over about 0.1 eV, is highest (1.10) at the upper end of that range. Within 1.5 eV of the Fermi level it is lowest (0.32) at −0.50 eV.", "The remaining notes are on the crystal's structure and ground state.", "Learned potentials relaxed some other structures of this formula and put them higher, and DFT didn't calculate them, so one may still be lower."]}, "run_times": {"this_property": ["Our DFT code, r²SCAN single point with density of states (4 atoms, 500 k-points, 3,610-point k-mesh for the density of states): 24 s on 4 vCPUs (AMD EPYC)."]}}